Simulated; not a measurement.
{"formula": "BaCrO4", "space_group": "Pnma", "property": "the gap in a hybrid whose share of exact exchange follows the crystal's screening", "method": {"name": "a dielectric-dependent hybrid, starting from the crystal as relaxed in r²SCAN", "program": "dft", "run_in": "DD-r²SCANH with spin–orbit coupling", "in_general": "DD-r²SCANH is r²SCAN with a share 1/ε∞ of exact exchange at every range. Elements beyond Ni bring spin–orbit coupling, except beside some lanthanides. Zero-point motion, narrowing wide gaps by up to 1 eV, is omitted. Allowing for both, over 39 solids (Riemelmoser et al., 2026, Nat. Commun. 17, 8323) its mean error was 0.1 eV for gaps under 4.5 eV and 0.4 above. HSE06 rivals it only below 2 eV. The DFT code gives the permittivity and the levels, and our own scripts find the band edges among them.", "caveats": ["This hybrid has no fitted number, but its authors chose r²SCAN as its base by agreement with measured band gaps, and this crystal may have been among those compared."]}, "notes": ["The DFT code calculated the crystal as relaxed in r²SCAN, with no atom moved, in the dielectric-dependent hybrid DD-r²SCANH, which here is r²SCAN with 29.0% exact exchange at every range."], "structure": {"cell": {"a": 9.102, "b": 5.534, "c": 7.337}, "sites": [["Ba", "4c", 0.1836, 0.25, 0.1556], ["Cr", "4c", 0.058, 0.25, 0.6939], ["O", "4c", 0.1822, 0.25, 0.5334], ["O", "4c", 0.3907, 0.25, 0.8856], ["O", "8d", 0.0816, 0.0091, 0.8222]], "relaxed_in": "r²SCAN", "starting_structure": "a calculated one from the Materials Project"}, "values": {"band_gap_by_DD-r²SCANH_in_eV": 5.75, "excess_of_the_least_direct_gap_over_the_band_gap_by_DD-r²SCANH_in_eV": 0.02, "electronic_permittivity_by_r²SCAN": 3.44}, "notes_on_the_results": {"notes": ["That share is the inverse of the electronic permittivity, which by perturbation theory in r²SCAN is 3.44, the mean of the principal values 3.43, 3.44 and 3.46.", "Band gap in DD-r²SCANH, with spin–orbit coupling: 5.75 eV, indirect, from the zone-boundary point k = (0.5, 0, 0.5) to Γ. The least direct gap is 5.77 eV, at Γ. Without the coupling the band gap is the same. The change that the coupling makes was found on a coarser k-mesh. Here k is in the reciprocal axes of the conventional cell."]}, "run_times": {"this_calculation": ["r²SCAN DFPT permittivity and Born charges with their ground state (24 atoms, 24 k-points): 84 s on 16 vCPUs (AMD EPYC).", "r²SCAN-based global hybrid single point with band energies, 2 runs (24 atoms, bands at 6 k-points): 80 s (12 k-points) and 2.5 min (18 k-points) on 16 vCPUs.", "r²SCAN+SOC single point with band energies (24 atoms, 24 k-points, with a search for the band edges over many further k-points): 10 min on 16 vCPUs (AMD EPYC).", "r²SCAN-based global hybrid+SOC single point with band energies (24 atoms, 12 k-points, bands at 2 k-points): 3.1 min on 32 vCPUs (AMD EPYC).", "Together these used 5.8 vCPU-hours."]}}